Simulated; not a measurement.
{"formula": "CaIr2Si2", "space_group": "P4/nmm", "property": "plasma frequency and Fermi velocity", "method": {"name": "r²SCAN", "program": "The DFT code and BoltzTraP2 26.3.1", "known_error": "In our tests on 28 metals, its plasma frequencies missed the measured ones by 13% in the median and were mostly too high, most of all in the magnets Fe and FeSn, at 1.7 and 2.6 times the measured."}, "notes": ["BoltzTraP2 interpolated the bands from 765 irreducible k-points. The sums over the Fermi surface are at 300 K, without spin–orbit coupling. The plasma frequency is Drude's, unscreened. All electrons are taken to have one mean free path λ, which isn't calculated. Correlations that make electrons heavier are left out."], "structure": {"origin_choice": 2, "cell": {"a": 4.104, "c": 9.933}, "sites": [["Ca", "2c", 0.25, 0.25, 0.251], ["Ir", "2a", 0.75, 0.25, 0], ["Ir", "2c", 0.25, 0.25, 0.6284], ["Si", "2b", 0.75, 0.25, 0.5], ["Si", "2c", 0.25, 0.25, 0.8737]], "relaxed_in": "r²SCAN", "starting_structure": "a calculated one, made by putting other elements into a structure from the Materials Project or the Crystallography Open Database and relaxing it with the learned potential PET-OMat"}, "values": {"plasma_frequency_eV": 4.21, "rms_fermi_velocity_1e5_m_per_s": 5.2, "resistivity_times_mean_free_path_1e-16_ohm_m2": 15.8, "lowest_plasma_frequency_eV": 2.15, "highest_plasma_frequency_eV": 4.93, "resistivity_times_mean_free_path_along_best_axis_1e-16_ohm_m2": 11.7, "resistivity_times_mean_free_path_along_worst_axis_1e-16_ohm_m2": 50.7}, "ground_state": {"method": "r²SCAN", "program": "dft", "energy_above_hull_meV_per_atom": 53, "magnetic_order": "none"}, "notes_on_the_results": {"notes": ["The plasma frequency is 4.93 eV in the ab plane and 2.15 along c, with a root mean square of 4.21. On their own k-mesh, these sums have 0.42 states per eV and atom at the Fermi level.", "The resistivity times λ is 11.7 × 10⁻¹⁶ Ω m² in the ab plane and 50.7 along c, with a harmonic mean of 15.8.", "The remaining notes are on the crystal's structure and ground state.", "The crystal lies 53 meV per atom above another structure of this formula, one built by analogy with a form of CaRh₂Si₂, in space group I4/mmm."]}, "run_times": {"this_property": ["r²SCAN single point with band energies (10 atoms, 256 k-points, bands at 56 k-points): 14 s on 4 vCPUs (Intel Xeon).", "r²SCAN single point with band energies, 6 runs (10 atoms, 256 k-points): from 7 s (bands at 135 k-points) to 17 s (bands at 765 k-points) on 16 vCPUs, summing to 70 s.", "BoltzTraP2, band interpolation and Boltzmann transport, 4 runs (10 atoms, 9 bands): from 7 s (56 irreducible k-points) to 12 s (765 irreducible k-points) on 4 vCPUs (AMD EPYC), summing to 34 s.", "Together these used 22 vCPU-minutes."]}}